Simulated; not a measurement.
{"formula": "Na2MgGeS4", "space_group": "I-4", "property": "spin–orbit splittings at the band edges", "method": {"name": "r²SCAN with spin–orbit coupling", "program": "dft", "known_error": "In our tests on 11 semiconductors with no atom heavier than tellurium, r²SCAN's split-off energies were typically 5% under the measured ones (in Carrier and Wei, arXiv:cond-mat/0403409), while its gaps are usually too narrow, and its spin splittings have had only one test against measurement (Sakano et al., arXiv:1205.3005)."}, "notes": ["The bands, and so the gap, were made self-consistent with spin–orbit coupling, with no atom moved.", "Coordinates of k are in the reciprocal axes of the conventional cell.", "The remaining notes are on the crystal's structure and ground state.", "The gap in r²SCAN is typically 20 to 30% too narrow, by our tests."], "structure": {"cell": {"a": 6.444, "c": 9.162}, "sites": [["Na", "2a", 0, 0, 0], ["Na", "2c", 0, 0.5, 0.25], ["Mg", "2b", 0, 0, 0.5], ["Ge", "2d", 0, 0.5, 0.75], ["S", "8g", 0.1895, 0.2762, 0.6227]], "relaxed_in": "r²SCAN", "starting_structure": "a calculated one from the Open Quantum Materials Database"}, "values": {"r²SCAN_gap_without_the_coupling_eV": 3.44, "r²SCAN_gap_with_the_coupling_eV": 3.43, "valence_top_at": "Γ", "conduction_bottom_at": "zone-boundary point k = (0, 0, 1)", "valence_spin_splitting_meV": 0, "valence_spin_splitting_coefficient_α_eV_Å": "under 0.05", "conduction_spin_splitting_meV": 0, "conduction_spin_splitting_coefficient_α_eV_Å": "under 0.05"}, "ground_state": {"method": "r²SCAN", "program": "dft", "energy_above_hull_meV_per_atom": 19, "magnetic_order": "none"}, "notes_on_the_results": {"notes": ["Without the coupling, neither edge is a threefold level that lies clear of the other bands, so no split-off energy is given.", "Spins at the valence edge: the band's two branches lie within 1 meV of each other. Near Γ they have no splitting that is linear in k, or one with a coefficient under 0.05 eV Å. The fit gives about 0.021, which is too small to be resolved here.", "Spins at the conduction edge: the band's two branches lie within 1 meV of each other. Near the zone-boundary point k = (0, 0, 1) they have no splitting that is linear in k, or one with a coefficient under 0.05 eV Å."]}, "run_times": {"this_property": ["r²SCAN+SOC single point with band energies (8 atoms, 4×4×4 k-mesh, with a search for the band edges over many further k-points): 12 s on 16 vCPUs (Intel Xeon)."]}}